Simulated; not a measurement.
{"formula": "CaSn2O3", "space_group": "Pnma", "property": "Seebeck coefficient against doping and temperature", "of": {"carriers": "holes"}, "method": {"name": "Boltzmann equation at a constant relaxation time, on r²SCAN's bands with spin–orbit coupling and without rVV10", "program": "The DFT code and BoltzTraP2 26.3.1", "known_error": "In our only tests with gaps over 1 eV in r²SCAN, on three oxides and TiCoSb, whose gaps reach 2.2 eV, it fell short of all 14 measured coefficients, typically by a third. Our checks add no k-points between the lines that a note describes, so a value can occasionally be off by several times what they show, above all where many bands cross near an edge, as in a supercell."}, "notes": ["Each mass is that of one parabolic band with as many holes and the same conductivity or Seebeck coefficient.", "The values without an axis are for grains of all orientations side by side.", "While one sign of carrier conducts, the coefficient depends on how the relaxation time changes with energy, and not on its length. The second set of values has scattering in proportion to the density of states, which in doped crystals missed measurements by more, nearly always falling short, and sometimes had the wrong sign.", "The highest power factor is sought among the dopings of 10¹⁷ to 10²¹ per cm³ that give the coefficient the carriers' own sign, and leave the Fermi level within 0.5 eV of the gap.", "Doping only moves the Fermi level in the static crystal's bands, which is crude at 10²¹ per cm³. Phonon drag and polarons are left out, and whether the crystal can be so doped or so heated isn't calculated.", "The remaining notes are on the crystal's structure and ground state.", "The gap in r²SCAN+rVV10 is typically 20 to 30% too narrow, by our tests."], "values": {"net_doping_per_cm3": [1e+18, 1e+19, 1e+20, 1e+21], "seebeck_coefficient_microvolt_per_K": {"300 K": [606, 408, 216, 66], "600 K": [690, 492, 296, 118], "900 K": [735, 537, 339, 150]}, "seebeck_coefficient_with_scattering_by_density_of_states_microvolt_per_K": {"300 K": [562, 364, 172, 42], "600 K": [647, 449, 254, 92], "900 K": [700, 502, 306, 128]}, "seebeck_coefficient_by_axis_microvolt_per_K": {"a": {"300 K": [644, 446, 252, 93], "600 K": [732, 534, 336, 148], "900 K": [770, 572, 374, 177]}, "b": {"300 K": [602, 405, 212, 61], "600 K": [683, 485, 289, 109], "900 K": [726, 528, 330, 140]}, "c": {"300 K": [594, 396, 202, 55], "600 K": [676, 478, 282, 114], "900 K": [729, 530, 334, 152]}}, "conductivity_over_relaxation_time_1e18_per_ohm_m_s": {"300 K": [0.024, 0.24, 2.4, 19], "600 K": [0.021, 0.21, 2.0, 17], "900 K": [0.018, 0.18, 1.8, 16]}, "conductivity_over_relaxation_time_by_axis_1e18_per_ohm_m_s": {"a": {"300 K": [0.0085, 0.086, 0.9, 11], "600 K": [0.01, 0.1, 1.0, 11], "900 K": [0.011, 0.11, 1.1, 11]}, "b": {"300 K": [0.052, 0.52, 5.0, 38], "600 K": [0.042, 0.42, 4.1, 34], "900 K": [0.036, 0.36, 3.5, 31]}, "c": {"300 K": [0.013, 0.12, 1.2, 7.4], "600 K": [0.0094, 0.094, 0.91, 7.1], "900 K": [0.0079, 0.079, 0.77, 6.7]}}, "undoped_seebeck_coefficient_microvolt_per_K": {"900 K": -466}, "undoped_seebeck_coefficient_with_scattering_by_density_of_states_microvolt_per_K": {"900 K": -928}, "undoped_seebeck_coefficient_by_axis_microvolt_per_K": {"a": {"900 K": -825}, "b": {"900 K": 198}, "c": {"900 K": -597}}, "undoped_conductivity_over_relaxation_time_1e18_per_ohm_m_s": {"900 K": 0.00023}, "undoped_conductivity_over_relaxation_time_by_axis_1e18_per_ohm_m_s": {"a": {"900 K": 0.00034}, "b": {"900 K": 0.00021}, "c": {"900 K": 0.00012}}, "undoped_carriers_of_each_sign_per_cm3": {"900 K": 3200000000000000.0}, "fermi_level_below_the_valence_band_top_eV": {"300 K": [-0.12, -0.06, 0.01, 0.13], "600 K": [-0.3, -0.18, -0.05, 0.11], "900 K": [-0.49, -0.32, -0.13, 0.09]}, "conductivity_mass_in_electron_masses": {"300 K": [1.2, 1.2, 1.2, 1.5], "600 K": [1.4, 1.4, 1.4, 1.6], "900 K": [1.6, 1.6, 1.6, 1.7]}, "seebeck_mass_in_electron_masses": {"300 K": [2.4, 2.4, 2.4, 2.3], "600 K": [2.3, 2.3, 2.3, 2.2], "900 K": [2.2, 2.2, 2.2, 2.0]}, "highest_power_factor_over_relaxation_time_1e10_W_per_m_K2_s": {"300 K": 12, "600 K": 26, "900 K": 37}, "doping_at_that_power_factor_per_cm3": {"300 K": 2e+20, "600 K": 5e+20, "900 K": 8e+20}, "seebeck_coefficient_at_that_power_factor_microvolt_per_K": {"300 K": 154, "600 K": 164, "900 K": 171}, "gap_of_these_bands_eV": 1.71}, "structure": {"cell": {"a": 5.722, "b": 13.943, "c": 5.387}, "sites": [["Ca", "4c", 0.2269, 0.25, 0.0368], ["Sn", "8d", 0.2339, 0.6029, 0.0032], ["O", "4c", 0.3175, 0.25, 0.6193], ["O", "8d", 0.0074, 0.6429, 0.7196]], "relaxed_in": "r²SCAN+rVV10", "starting_structure": "a calculated one from the Open Quantum Materials Database"}, "ground_state": {"method": "r²SCAN+rVV10", "program": "dft", "energy_above_hull_meV_per_atom": 114, "magnetic_order": "none"}, "notes_on_the_results": {"notes": ["The bands have a gap of 1.71 eV, against a gap of 1.72 eV without spin–orbit coupling.", "The sums count the calculated bands' states within 1.2 eV of the band edges, with BoltzTraP2's limit on the Fermi function's argument (fd._FD_XMAX) set to 60. For the second set, our script finds the mean squared velocity at each energy in bins of 0.005 meV, on up to eight randomly shifted k-meshes.", "BoltzTraP2 interpolated the bands from 972 k-points that symmetry leaves distinct, and misses further points near the edges by about 1 meV. The crystal's lattice planes lie up to 13.9 Å apart, so each k-point near a band edge was put on a line of 16 across the zone, at right angles to those planes. As a check, the sums were repeated with lines of half as many, and with a Fourier series that is smoother from one line to the next, each time with other random shifts. That changes the given tables of Seebeck coefficients and conductivities by 5% or less, with a coefficient's size taken as at least 86 μV/K and at most 500.", "The undoped values hang on the gap, and the coefficient above all on the assumption that electrons and holes have the same relaxation time. At 900 K they hold only for a perfect crystal, since a real one's defects can outnumber so few carriers. At 300 and 600 K so few carriers cross the gap that they aren't given."]}, "run_times": {"this_property": ["r²SCAN single point (24 atoms, 24 k-points): 25 s on 4 vCPUs (AMD EPYC).", "r²SCAN single point (24 atoms, 100 k-points): 12 s on 16 vCPUs (AMD EPYC).", "r²SCAN single point with band energies (24 atoms, 24 k-points, bands at 61 k-points): 16 s on 16 vCPUs (AMD EPYC).", "r²SCAN single point with band energies, 2 runs (24 atoms, 24 k-points): 28 s (bands at 8 k-points) and 33 s (bands at 13 k-points) on 4 vCPUs (AMD EPYC).", "r²SCAN+SOC single point with band energies, 3 runs (24 atoms, 24 k-points): from 38 s (bands at 27 k-points) to 1.8 min (bands at 134 k-points) on 16 vCPUs (AMD EPYC), summing to 4.0 min.", "r²SCAN+SOC single point with band energies, 4 runs (24 atoms, 24 k-points): from 96 s to 5.4 min (both of those: bands at 180 k-points) on 16 vCPUs (Intel Xeon), summing to 13 min.", "BoltzTraP2, band interpolation and Boltzmann transport, 3 runs (24 atoms, 10 bands): from 14 s (510 irreducible k-points) to 28 s (972 irreducible k-points) on 4 vCPUs (Intel Xeon), summing to 65 s.", "Together these used 4.8 vCPU-hours."]}}